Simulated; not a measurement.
{"formula": "Nb2Co2InSb", "space_group": "I-42d", "property": "shifts of the vibrations at Γ with pressure", "method": {"name": "harmonic modes at Γ, from force constants by perturbation theory in r²SCAN, in cells with 2% less and more volume, with the shape and atoms relaxed", "program": "The DFT code, with our own scripts for the modes and their slopes", "known_error": "In our tests on 14 insulators without moments, half of 62 measured slopes, all under 10 cm⁻¹ per GPa, were met within 0.4, and nine in ten within 1.1."}, "notes": ["A Grüneisen parameter is −d ln ν/d ln V, and a slope is that times the frequency over the bulk modulus, both at zero pressure and 0 K.", "In our tests, two codes' Grüneisen parameters differed by up to 0.15 for lines above 170 cm⁻¹, and mostly by up to 0.4 for those from 90 to 150, and none under 90 was compared. For a line near 90 cm⁻¹ that pressure softens fast, they were −5.9 and −4.4.", "Polar modes are taken at their transverse frequencies.", "The values leave out spin–orbit coupling.", "The remaining notes are on the crystal's structure and ground state.", "In an intermetallic compound, boride, carbide or silicide of a transition metal, the gap in r²SCAN can be too wide as well as too narrow."], "values": {"highest_mode_slope_cm-1_per_GPa": 2.5, "highest_mode_gruneisen_parameter": 1.45, "least_gruneisen_parameter_of_modes_from_50_cm-1": 0.95, "modes": [{"frequency_cm-1": 94, "symmetry": "E", "allowed_in": "Raman and infrared", "gruneisen_parameter": 2.0, "slope_cm-1_per_GPa": 1.1, "kinetic_energy_and_motion": "Sb 39%, Nb 32%, In 18%"}, {"frequency_cm-1": 97, "symmetry": "E", "allowed_in": "Raman and infrared", "gruneisen_parameter": 1.9, "slope_cm-1_per_GPa": 1.1, "kinetic_energy_and_motion": "In 57%, Nb 30%"}, {"frequency_cm-1": 104, "symmetry": "B1", "allowed_in": "Raman", "gruneisen_parameter": 1.4, "slope_cm-1_per_GPa": 0.9, "kinetic_energy_and_motion": "Nb 40%, In 36%, Sb 24%"}, {"frequency_cm-1": 112, "symmetry": "E", "allowed_in": "Raman and infrared", "gruneisen_parameter": 1.5, "slope_cm-1_per_GPa": 1.0, "kinetic_energy_and_motion": "Sb 45%, Nb 36%, In 18%"}, {"frequency_cm-1": 152, "symmetry": "B2", "allowed_in": "Raman and infrared", "gruneisen_parameter": 1.2, "slope_cm-1_per_GPa": 1.1, "kinetic_energy_and_motion": "Sb 45%, In 41%"}, {"frequency_cm-1": 155, "symmetry": "B1", "allowed_in": "Raman", "gruneisen_parameter": 1.1, "slope_cm-1_per_GPa": 1.1, "kinetic_energy_and_motion": "Sb 48%, In 39%"}, {"frequency_cm-1": 189, "symmetry": "A2", "allowed_in": "neither Raman nor infrared", "gruneisen_parameter": 2.3, "slope_cm-1_per_GPa": 2.6, "kinetic_energy_and_motion": "Nb 91%"}, {"frequency_cm-1": 189, "symmetry": "A1", "allowed_in": "Raman", "gruneisen_parameter": 2.3, "slope_cm-1_per_GPa": 2.6, "kinetic_energy_and_motion": "Nb 91%"}, {"frequency_cm-1": 199, "symmetry": "E", "allowed_in": "Raman and infrared", "gruneisen_parameter": 0.95, "slope_cm-1_per_GPa": 1.1, "kinetic_energy_and_motion": "Co 47%, Nb 47%"}, {"frequency_cm-1": 207, "symmetry": "E", "allowed_in": "Raman and infrared", "gruneisen_parameter": 1.83, "slope_cm-1_per_GPa": 2.3, "kinetic_energy_and_motion": "Nb 52%, In 31%, Sb 16%"}, {"frequency_cm-1": 208, "symmetry": "B2", "allowed_in": "Raman and infrared", "gruneisen_parameter": 1.84, "slope_cm-1_per_GPa": 2.3, "kinetic_energy_and_motion": "Nb 52%, In 31%, Sb 16%"}, {"frequency_cm-1": 213, "symmetry": "E", "allowed_in": "Raman and infrared", "gruneisen_parameter": 1.03, "slope_cm-1_per_GPa": 1.3, "kinetic_energy_and_motion": "Nb 54%, Co 41%"}, {"frequency_cm-1": 236, "symmetry": "E", "allowed_in": "Raman and infrared", "gruneisen_parameter": 2.02, "slope_cm-1_per_GPa": 2.9, "kinetic_energy_and_motion": "Nb 38%, In 30%, Co 29%"}, {"frequency_cm-1": 241, "symmetry": "A1", "allowed_in": "Raman", "gruneisen_parameter": 1.38, "slope_cm-1_per_GPa": 2.0, "kinetic_energy_and_motion": "Co 91%"}, {"frequency_cm-1": 241, "symmetry": "A2", "allowed_in": "neither Raman nor infrared", "gruneisen_parameter": 1.37, "slope_cm-1_per_GPa": 2.0, "kinetic_energy_and_motion": "Co 91%"}, {"frequency_cm-1": 245, "symmetry": "B1", "allowed_in": "Raman", "gruneisen_parameter": 1.68, "slope_cm-1_per_GPa": 2.5, "kinetic_energy_and_motion": "Nb 59%, In 21%, Sb 19%"}, {"frequency_cm-1": 247, "symmetry": "E", "allowed_in": "Raman and infrared", "gruneisen_parameter": 2.05, "slope_cm-1_per_GPa": 3.0, "kinetic_energy_and_motion": "Co 46%, Nb 28%"}, {"frequency_cm-1": 253, "symmetry": "E", "allowed_in": "Raman and infrared", "gruneisen_parameter": 2.2, "slope_cm-1_per_GPa": 3.3, "kinetic_energy_and_motion": "Co 41%, Sb 29%, Nb 23%; stretches Co–Sb"}, {"frequency_cm-1": 254, "symmetry": "B2", "allowed_in": "Raman and infrared", "gruneisen_parameter": 1.8, "slope_cm-1_per_GPa": 2.7, "kinetic_energy_and_motion": "Co 78%; stretches Co–Sb"}, {"frequency_cm-1": 260, "symmetry": "E", "allowed_in": "Raman and infrared", "gruneisen_parameter": 1.69, "slope_cm-1_per_GPa": 2.6, "kinetic_energy_and_motion": "Co 51%, Nb 26%, Sb 23%; stretches Co–Sb"}, {"frequency_cm-1": 271, "symmetry": "B1", "allowed_in": "Raman", "gruneisen_parameter": 1.65, "slope_cm-1_per_GPa": 2.7, "kinetic_energy_and_motion": "Co 87%; stretches Co–Sb"}, {"frequency_cm-1": 271, "symmetry": "B2", "allowed_in": "Raman and infrared", "gruneisen_parameter": 1.65, "slope_cm-1_per_GPa": 2.7, "kinetic_energy_and_motion": "Co 87%; stretches Co–Sb"}, {"frequency_cm-1": 284, "symmetry": "A2", "allowed_in": "neither Raman nor infrared", "gruneisen_parameter": 1.45, "slope_cm-1_per_GPa": 2.5, "kinetic_energy_and_motion": "Co 100%"}], "bulk_modulus_GPa": 167, "percent_change_of_axes_for_1_percent_of_volume": {"a": 0.33, "c": 0.33}}, "structure": {"cell": {"a": 5.924, "c": 11.856}, "sites": [["Nb", "8c", 0, 0, 0.2473], ["Co", "8d", 0.2622, 0.25, 0.125], ["In", "4a", 0, 0, 0], ["Sb", "4b", 0, 0, 0.5]], "relaxed_in": "r²SCAN", "starting_structure": "a calculated one from the Open Quantum Materials Database"}, "ground_state": {"method": "r²SCAN", "program": "dft", "energy_above_hull_meV_per_atom": 0, "magnetic_order": "none"}, "notes_on_the_results": {"notes": ["A separate calculation of its harmonic spectrum, by frozen waves, found no imaginary mode at its own wavevectors."]}, "run_times": {"this_property": ["r²SCAN relaxation in a fixed cell, 5 runs (12 atoms, 200 k-points): from 11 s (2 steps) to 16 s (4 steps) on 16 vCPUs (AMD EPYC), summing to 67 s.", "r²SCAN DFPT Γ-point phonons with their ground state, 3 runs (12 atoms, 147 k-points): 79 to 92 s each on 16 vCPUs (Intel Xeon), summing to 4.3 min.", "Together these used 86 vCPU-minutes."]}}